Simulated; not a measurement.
{"formula": "NaSi3BO8", "space_group": "P-1", "property": "relaxed structure and ground state", "method": {"name": "optB86b-vdW", "program": "VASP 6.6.1", "in_general": "The crystal is relaxed with density functional theory in VASP, a plane-wave PAW code, using optB86b-vdW, a nonlocal van der Waals functional, with spin. DFT starts from a learned potential's guess (PET-MAD or PET-OMat) where that lies near the starting structure, and from the starting structure too where the guess goes far. A few collinear magnetic orders are tried wherever a moment survives, and the relaxation keeps the starting symmetry unless such an order lowers it. All this is at 0 K, for perfectly ordered crystals, without zero-point energy, spin–orbit coupling or a Hubbard U. VASP gives the energies, forces and stresses, and our own optimiser moves the atoms and the cell, with the stress corrected for the finite cutoff."}, "structure": {"cell": {"a": 6.85, "b": 7.208, "c": 7.467, "alpha": 115.64, "beta": 100.72, "gamma": 106.78}, "sites": [["Na", "2i", 0.1315, 0.2637, 0.2474], ["Si", "2i", 0.2091, 0.8162, 0.1964], ["Si", "2i", 0.3206, 0.8015, 0.6012], ["Si", "2i", 0.3534, 0.5429, 0.817], ["B", "2i", 0.222, 0.1722, 0.8521], ["O", "2i", 0.004, 0.1417, 0.8728], ["O", "2i", 0.2021, 0.7064, 0.3482], ["O", "2i", 0.2146, 0.9412, 0.7543], ["O", "2i", 0.2331, 0.6485, 0.9797], ["O", "2i", 0.2694, 0.273, 0.7245], ["O", "2i", 0.275, 0.5662, 0.6063], ["O", "2i", 0.3827, 0.3157, 0.075], ["O", "2i", 0.4162, 0.0648, 0.3273]], "relaxed_in": "optB86b-vdW", "starting_structure": "a measured one from the Crystallography Open Database", "before_relaxation": {"space_group": "P-1", "cell": {"a": 6.808, "b": 7.206, "c": 7.439, "alpha": 115.3, "beta": 100.71, "gamma": 106.94}, "sites": [["Na", "2i", 0.133, 0.2657, 0.2507], ["Si", "2i", 0.2097, 0.8155, 0.1962], ["Si", "2i", 0.3203, 0.8046, 0.601], ["Si", "2i", 0.3544, 0.5492, 0.8202], ["B", "2i", 0.2215, 0.1737, 0.8505], ["O", "2i", 0.0037, 0.144, 0.8714], ["O", "2i", 0.206, 0.7088, 0.3492], ["O", "2i", 0.2116, 0.9438, 0.746], ["O", "2i", 0.2336, 0.651, 0.9812], ["O", "2i", 0.2733, 0.2833, 0.7303], ["O", "2i", 0.2757, 0.5744, 0.6118], ["O", "2i", 0.3829, 0.309, 0.0718], ["O", "2i", 0.4171, 0.0601, 0.3241]]}}, "values": {"volume_Å3_per_atom": 11.42, "density_g_per_cm3": 2.75, "formation_energy_eV_per_atom": -2.753, "band_gap_eV": 5.27, "least_direct_gap_eV": 5.38, "magnetic_order": "none"}, "measured": ["Measured at an unlisted temperature: a = 6.808 Å, b = 7.206 Å, c = 7.439 Å, α = 115.30°, β = 100.71° and γ = 106.94° (Fleet, American Mineralogist 77, 76, 1992; COD 9001401). The relaxed volume is 0.8% larger. In the measured cell, the relaxed fractional coordinates put every atom within 0.08 Å of its measured place."], "notes_on_the_results": {"notes": ["Relaxed NaSi₃BO₈: space group P-1, 26 atoms in the primitive cell, 11.42 Å³ per atom, 2.75 g/cm³", "Neighbours: Na has 7 O (5 at 2.37 to 2.46 and 2 at 2.81 to 2.85 Å) [1 more O at 3.13 Å]. Si1, Si2 and Si3 have 4 O at 1.61 to 1.66 Å [SiO₄ tetrahedron, angles 103 to 115°]. B has 4 O (1 at 1.46, 1 at 1.48 and 2 at 1.49 Å). O1 has 1 B at 1.49 Å, 1 Si at 1.61 Å (B–O–Si 142°) and 2 Na at 2.42 and 2.46 Å. O2 and O8 have 2 Si at 1.63 to 1.64 Å (135 to 145° apart) and 1 Na at 2.81 to 2.85 Å. O3 and O7 have 1 B at 1.48 to 1.49 Å, 1 Si at 1.61 to 1.62 Å (B–O–Si 135 to 137°) and 1 Na at 2.37 to 2.40 Å. O4 has 2 Si at 1.62 and 1.63 Å (158° apart). O5 has 1 B at 1.46 Å and 1 Si at 1.62 Å (B–O–Si 123°). O6 has 2 Si at 1.65 and 1.66 Å (127° apart) and 1 Na at 2.37 Å. The shortest Na–B distance is 2.96 Å, Si–Si 2.97 Å, Na–Si 3.26 Å and Na–Na 3.57 Å.", "Formation energy: −2.753 eV per atom, from bcc Na (space group Im-3m), Si (space group Fd-3m), α-rhombohedral B (space group R-3m) and O₂ molecules.", "Magnetism: no moments survive from a start with parallel spins.", "Band gap (optB86b-vdW): 5.27 eV, indirect, from the zone-boundary point k = (0.5, −0.5, 0) to Γ. The least direct gap is 5.38 eV, at Γ. Here k is in the reciprocal axes of the conventional cell."]}, "run_times": {"this_calculation": ["The learned potential PET-MAD, first guess at the structure, which DFT may not use (26 atoms): 19 s on 4 vCPUs (Intel Xeon).", "VASP, optB86b-vdW single point, 2 runs (26 atoms): 1.7 min (3×3×3 k-mesh, spin-polarised, light settings) and 2.5 min (80 k-points) on 32 vCPUs (AMD EPYC).", "The learned potential PET-OMat, finite-difference Hessian to precondition DFT's relaxation (26 atoms): 17 s on 4 vCPUs (AMD EPYC).", "VASP, optB86b-vdW relaxation (26 atoms, 3×3×3 k-mesh, 3 steps): 2.8 min on 32 vCPUs (AMD EPYC).", "VASP, optB86b-vdW single point with band energies (26 atoms, 36 k-points, bands at 184 k-points): 4.9 min on 32 vCPUs (AMD EPYC).", "Together these used 6.4 vCPU-hours."]}}